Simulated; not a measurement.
{"title": "The residual resistivity of RuAl (CsCl type) with Sn on sites of Al, 25.0 for each 100 of all its sites, which is 50% of its Al sites", "composition, at.%": {"Ru": 50.0, "Al": 25.0, "Sn": 25.0}, "the perfect crystal": "RuAl (CsCl type), Pm-3m (221)", "series": ["The residual resistivity of RuAl (CsCl type) with Sn on sites of Al", "The residual resistivity of RuAl (CsCl type) with defects, about 25 for each 100 of all the crystal's sites", "The residual resistivity of aluminides with Sn on sites of Al, about 25 for each 100 of all the crystal's sites"], "method": "The Kubo–Greenwood formula, summed by our own script on the levels and velocities of plane-wave PAW DFT in VASP 6.6.1, in r²SCAN, PBEsol and LDA, all on structures that PBEsol relaxed at 400 eV on 2×2×2 k-points. Each method has one self-consistent run on each cell, on 8 other inequivalent k-points, at 400 eV, with a Gaussian smearing of 0.1 eV and the PBE PAW datasets Al, Ru and Sn. The runs have no spin, and no moments were tried. A periodic cell conducts perfectly by itself, so each one's conductivity, as a mean over directions, was summed with an added scattering rate η of 0.1 to 0.5 eV (a Lorentzian's half width), and fitted to 1/(ρ + aη) + cη. The result is the cells' mean ρ, and the extrapolation is our own. The atoms are at rest, so it leaves out phonons, as well as grain boundaries, surfaces, spin–orbit coupling and localisation beyond the cell.", "structures found by": "Three supercells of different shapes each had 106 Ru and 106 Al sites. In each, 53 random Al atoms were replaced by Sn. Each cell was shaken and relaxed on the learned potential PET-MAD, and PBEsol then relaxed its atoms and its cell. The disorder is frozen in, and wasn't annealed. We didn't calculate whether the crystal would hold so much, or would hold it in this form, so a real film may instead have other defects, clusters or a second phase.", "our tests": "We compared about 680 of our results with about 3 defects for each 100 sites, in PBEsol, with the dilute limit by another method and program, which they needn't match exactly. In hosts with ample carriers, about 530 defects with no spin gave a median of 0.99 times that limit, with four fifths between 0.78 and 1.22 times, and all between 0.3 and 2.5. Another 70 weak scatterers, whose limit is under 5 µΩ·cm, gave 0.8 to 2.3 times, and 34 that were run with spin 0.2 to 1.9. In semimetals and other hosts with few carriers, 46 gave 0.1 to 3.3 times. That leaves out the cases that we call unresolved and ten whose guests lay in another place, and no larger amount was compared. The functionals share these errors, so their spread is no bound on them.", "lab check": "This method narrowly passed its lab check on crystals. r²SCAN (or PBEsol, for three with moments) was off by a factor of 1.32 on average, where our limit for passing is 1.35, against the measured residual resistivities of 21 crystals with 2 to 26% of vacancies or solutes. It gave 0.6 to 1.3 times the measured value, but 3.5 times for one nitride whose perfect crystal is unstable. It put in the right order all ten pairs that differ only in amount, and whose measured values differ by over 20%. None had interstitials or exchanged atoms, and none was of NiAl, TiN, Ru, Mo, Rh or Ir.", "doubts": ["Some of these results are doubtful; see the notes after them."], "results": {"r²SCAN": {"the residual resistivity, in µΩ·cm": 3.8, "the same from each cell alone, µΩ·cm": [3.9, 4.3, 3.2], "the same from η of 0.2 to 0.6 eV, µΩ·cm": 5.0, "the same for the perfect crystal, which should give zero, µΩ·cm": 0.2, "states at the Fermi level, per eV and atom": 0.39, "the perfect crystal's states there": 0.78}, "PBEsol": {"the residual resistivity, in µΩ·cm": 4.8, "the same from each cell alone, µΩ·cm": [5.3, 5.4, 3.7], "the same from η of 0.2 to 0.6 eV, µΩ·cm": 6.4, "the same for the perfect crystal, which should give zero, µΩ·cm": 0.2, "states at the Fermi level, per eV and atom": 0.5, "the perfect crystal's states there": 0.81}, "LDA": {"the residual resistivity, in µΩ·cm": 4.9, "the same from each cell alone, µΩ·cm": [5.2, 5.6, 3.8], "the same from η of 0.2 to 0.6 eV, µΩ·cm": 6.4, "the same for the perfect crystal, which should give zero, µΩ·cm": 0.2, "states at the Fermi level, per eV and atom": 0.5, "the perfect crystal's states there": 0.81}}, "the methods' range, as % of their mean": 24, "the resistivity over the number of defects for each 100 of all the sites, µΩ·cm": {"r²SCAN": 0.15, "PBEsol": 0.19, "LDA": 0.2}, "the relaxed cells, in PBEsol": {"density, g/cm³": 9.82, "the perfect crystal's density, g/cm³": 8.06, "swelling over the perfect crystal with as many sites, % by volume (unsure by 0.5 points or more)": 11.5, "the largest principal strain of any cell against the perfect crystal, at equal volumes, % (unsure by up to 2 points)": 0.2, "rms move of the atoms from their sites, Å": 0.06, "shortest and typical distance from an atom of the first element to the nearest of the second, Å": {"Al–Al": [2.94, 3.01], "Al–Sn": [2.99, 3.06], "Al–Ru": [2.54, 2.6], "Sn–Sn": [3.04, 3.11], "Sn–Ru": [2.62, 2.65], "Ru–Ru": [2.93, 3.03]}}, "the first cell": {"vectors, Å": [[0.006, -12.348, 6.171], [3.097, -6.177, -12.344], [15.442, 3.077, 3.08]], "atoms, Å": [["Al", 4.58, -10.81, -7.76], ["Al", 4.65, -13.94, -1.48], ["Al", 4.62, -7.74, -7.68], ["Al", 4.59, -7.68, -4.66], ["Al", 4.62, -7.71, -1.56], ["Al", 4.6, -7.64, 1.51], ["Al", 4.64, -4.63, -7.66], ["Al", 4.67, -4.64, -4.7], ["Al", 4.55, -4.63, 1.55], ["Al", 4.67, -13.97, 1.51], ["Al", 4.58, -1.62, 1.6], ["Al", 7.75, -13.89, -4.59], ["Al", 7.68, -13.91, -1.51], ["Al", 7.76, -10.86, 1.53], ["Al", 7.65, -7.73, -7.75], ["Al", 7.72, -7.65, 4.67], ["Al", 10.78, -13.83, -4.66], ["Al", 7.66, -4.61, -4.6], ["Al", 7.74, -4.65, -1.62], ["Al", 10.8, -10.86, -7.67], ["Al", 7.68, -13.94, 1.49], ["Al", 10.85, -10.82, -4.66], ["Al", 10.84, -10.81, 1.55], ["Al", 10.82, -7.78, -4.57], ["Al", 10.83, -7.69, -1.59], ["Al", 10.78, -4.62, -7.7], ["Al", 10.8, -4.63, -1.57], ["Al", 10.88, -1.6, -1.56], ["Al", 13.94, -10.79, -4.59], ["Al", 13.97, -10.8, -1.57], ["Al", 13.93, -10.81, 1.5], ["Al", 13.93, -7.72, 1.55], ["Al", 13.93, -7.68, 4.64], ["Al", 13.96, -7.7, 7.67], ["Al", 13.93, -4.63, 1.56], ["Al", 13.94, -4.62, 4.64], ["Al", 17.02, -10.79, -4.64], ["Al", 13.92, -1.51, -4.59], ["Al", 13.9, -1.55, -1.56], ["Al", 13.96, -1.57, 1.53], ["Al", 13.99, -1.59, 4.65], ["Al", 13.97, 1.51, 1.54], ["Al", 16.97, -10.76, -1.56], ["Al", 16.99, -10.82, 1.52], ["Al", 17.05, -7.73, -4.61], ["Al", 17.0, -7.75, -1.6], ["Al", 1.49, -10.78, 4.62], ["Al", 17.07, -4.68, -4.58], ["Al", 17.05, -4.68, -1.61], ["Al", 4.57, -13.85, -7.74], ["Al", 1.52, -4.6, -1.49], ["Al", 1.51, -4.63, 1.55], ["Al", 1.49, -1.59, -1.54], ["Ru", 18.51, -9.24, -6.14], ["Ru", 15.45, -9.27, 9.19], ["Ru", 3.08, -15.4, -6.24], ["Ru", 3.1, -15.39, -3.04], ["Ru", 3.05, -12.35, -6.21], ["Ru", 3.06, -12.38, -3.1], ["Ru", 3.1, -12.4, -0.02], ["Ru", 3.05, -12.37, 3.09], ["Ru", 3.1, -9.3, -9.22], ["Ru", 3.08, -9.25, -6.21], ["Ru", 3.07, -9.23, -3.13], ["Ru", 3.09, -9.22, 0.0], ["Ru", 3.04, -9.23, 3.09], ["Ru", 3.12, -6.2, -9.2], ["Ru", 3.13, -6.2, -6.18], ["Ru", 3.12, -6.21, -3.13], ["Ru", 3.08, -6.15, 0.02], ["Ru", 3.05, -6.14, 3.08], ["Ru", 3.14, -3.09, -6.18], ["Ru", 3.08, -3.12, -3.09], ["Ru", 3.06, -3.14, 0.01], ["Ru", 3.04, -0.03, -0.02], ["Ru", 6.14, -15.41, -6.19], ["Ru", 6.17, -15.4, -3.04], ["Ru", 6.14, -12.35, -6.2], ["Ru", 6.19, -12.4, -3.07], ["Ru", 6.18, -12.42, 0.02], ["Ru", 6.19, -12.39, 3.03], ["Ru", 6.15, -9.28, -9.25], ["Ru", 6.13, -9.23, -6.21], ["Ru", 6.14, -9.23, -3.11], ["Ru", 6.15, -9.24, 0.0], ["Ru", 6.15, -9.24, 3.07], ["Ru", 6.18, -9.2, 6.19], ["Ru", 6.16, -6.21, -9.21], ["Ru", 6.12, -6.19, -6.18], ["Ru", 6.15, -6.17, -3.14], ["Ru", 6.13, -6.18, 0.0], ["Ru", 6.16, -6.17, 3.08], ["Ru", 6.16, -3.09, -6.15], ["Ru", 6.17, -3.13, -3.14], ["Ru", 6.13, -3.12, 0.0], ["Ru", 6.13, -3.09, 3.08], ["Ru", 6.15, -0.02, -0.01], ["Ru", 9.23, -15.4, -3.08], ["Ru", 9.3, -12.36, -6.16], ["Ru", 9.28, -12.37, -3.11], ["Ru", 9.25, -12.37, 0.03], ["Ru", 9.25, -12.35, 3.04], ["Ru", 9.29, -9.29, -6.15], ["Ru", 9.3, -9.26, -3.1], ["Ru", 9.28, -9.29, 0.01], ["Ru", 9.28, -9.27, 3.05], ["Ru", 9.25, -9.22, 6.17], ["Ru", 9.22, -6.2, -9.23], ["Ru", 9.26, -6.18, -6.18], ["Ru", 9.28, -6.18, -3.08], ["Ru", 9.3, -6.17, -0.05], ["Ru", 9.25, -6.17, 3.11], ["Ru", 9.23, -3.08, -6.15], ["Ru", 9.26, -3.13, -3.1], ["Ru", 9.29, -3.13, -0.06], ["Ru", 9.26, -3.12, 3.1], ["Ru", 9.28, -0.02, -0.03], ["Ru", 12.36, -15.41, -3.09], ["Ru", 12.33, -12.33, -6.15], ["Ru", 12.36, -12.31, -3.11], ["Ru", 12.4, -12.31, 0.04], ["Ru", 12.42, -12.37, 3.07], ["Ru", 12.34, -9.31, -6.14], ["Ru", 12.36, -9.29, -3.1], ["Ru", 12.42, -9.31, 0.02], ["Ru", 12.43, -9.27, 3.05], ["Ru", 12.44, -9.23, 6.18], ["Ru", 12.35, -6.18, -9.24], ["Ru", 12.35, -6.2, -6.16], ["Ru", 12.34, -6.2, -3.07], ["Ru", 12.39, -6.19, -0.03], ["Ru", 12.44, -6.18, 3.08], ["Ru", 12.45, -6.15, 6.19], ["Ru", 12.36, -3.08, -6.15], ["Ru", 12.37, -3.08, -3.06], ["Ru", 12.41, -3.08, -0.03], ["Ru", 12.46, -3.1, 3.09], ["Ru", 12.42, -0.05, -0.02], ["Ru", 12.44, -0.04, 3.06], ["Ru", 15.52, -15.42, -3.12], ["Ru", 15.49, -12.27, -3.12], ["Ru", 15.46, -12.29, 0.02], ["Ru", 15.44, -12.36, 3.06], ["Ru", 15.55, -9.29, -6.14], ["Ru", 15.51, -9.3, -3.1], ["Ru", 15.46, -9.33, -0.01], ["Ru", 15.42, -9.28, 3.05], ["Ru", 15.44, -9.26, 6.22], ["Ru", 15.53, -6.21, -6.13], ["Ru", 15.53, -6.2, -3.08], ["Ru", 15.46, -6.18, -0.02], ["Ru", 15.4, -6.17, 3.07], ["Ru", 15.41, -6.15, 6.2], ["Ru", 15.48, -3.08, -6.16], ["Ru", 15.47, -3.09, -3.08], ["Ru", 15.43, -3.06, 0.02], ["Ru", 15.42, -3.06, 3.08], ["Ru", 15.44, -0.04, 0.04], ["Ru", 15.44, -0.06, 3.06], ["Sn", 4.62, -16.98, -4.61], ["Sn", 4.61, -13.88, -4.64], ["Sn", 4.57, -10.77, -4.69], ["Sn", 4.62, -10.82, -1.57], ["Sn", 4.64, -10.82, 1.53], ["Sn", 4.57, -10.8, 4.62], ["Sn", 4.61, -7.69, 4.62], ["Sn", 4.62, -4.69, -1.57], ["Sn", 7.71, -10.77, -7.73], ["Sn", 4.58, -1.58, -1.56], ["Sn", 7.69, -16.98, -4.62], ["Sn", 7.74, -10.85, -4.63], ["Sn", 7.72, -10.85, -1.51], ["Sn", 7.7, -10.77, 4.58], ["Sn", 7.72, -7.68, -4.69], ["Sn", 7.71, -7.68, -1.56], ["Sn", 7.7, -7.74, 1.57], ["Sn", 7.69, -4.63, -7.66], ["Sn", 7.68, -4.65, 1.52], ["Sn", 7.74, -1.61, -1.61], ["Sn", 7.68, -1.56, 1.53], ["Sn", 10.77, -7.75, -7.67], ["Sn", 10.8, -16.93, -4.59], ["Sn", 10.78, -13.91, -1.56], ["Sn", 10.86, -10.78, -1.53], ["Sn", 10.85, -10.86, 4.57], ["Sn", 10.88, -7.75, 1.49], ["Sn", 10.86, -7.71, 4.62], ["Sn", 13.94, -13.82, -4.63], ["Sn", 10.78, -4.67, -4.63], ["Sn", 10.89, -4.65, 1.51], ["Sn", 10.86, -4.64, 4.69], ["Sn", 10.82, -1.52, -4.59], ["Sn", 10.87, -1.57, 1.5], ["Sn", 13.99, -7.75, -7.7], ["Sn", 10.88, 1.54, 1.51], ["Sn", 13.93, -13.81, -1.51], ["Sn", 13.94, -10.81, 4.64], ["Sn", 13.94, -7.78, -4.61], ["Sn", 13.94, -7.79, -1.52], ["Sn", 13.9, -4.63, -7.72], ["Sn", 13.96, -4.62, -4.61], ["Sn", 13.93, -4.62, -1.52], ["Sn", 17.04, -4.68, -7.71], ["Sn", 17.02, -13.83, -1.58], ["Sn", 1.57, -13.92, 1.53], ["Sn", 1.51, -10.83, -1.58], ["Sn", 1.48, -10.79, 1.56], ["Sn", 1.54, -7.65, -1.58], ["Sn", 1.5, -7.66, 1.57], ["Sn", 17.02, -1.54, -4.62], ["Sn", 1.56, -4.68, -4.6], ["Sn", 4.65, -7.78, -10.8]]}, "notes_on_the_results": {"doubts": ["In r²SCAN, PBEsol and LDA a higher range of η moves the value by over 20%."]}, "run_times": ["relaxations with the learned potential PET-MAD, and not DFT, 4 runs (212 atoms): 16 to 30 s each on 4 vCPUs (AMD EPYC, Intel Xeon).", "PBEsol relaxation, in VASP, 4 runs (212 atoms): 563 to 1,500 s each on 32 vCPUs (AMD EPYC).", "r²SCAN single point with optical matrix elements, in VASP, 6 runs (212 atoms): 1,900 to 3,884 s each on 32 vCPUs (AMD EPYC, Intel Xeon).", "PBEsol single point with optical matrix elements, in VASP, 6 runs (212 atoms): 965 to 2,482 s each on 32 vCPUs (AMD EPYC, Intel Xeon).", "LDA single point with optical matrix elements, in VASP, 6 runs (212 atoms): 1,444 to 1,999 s each on 32 vCPUs (AMD EPYC, Intel Xeon)."]}